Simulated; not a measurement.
{"formula": "Cs3FeO4", "space_group": "Imm2", "property": "refractive index and optical absorption", "method": {"name": "r²SCAN+U by independent particles, moved to HSE06's gap, without excitons, local fields, phonons or spin–orbit coupling", "program": "dft", "known_error": "We have no test on magnets, and in our tests on 54 other crystals with direct gaps over 1.2 eV, it missed the refractive index measured below the gap by 3% on average."}, "notes": ["The onsets share the error of HSE06's gap. In our tests on 44 magnetic insulators of 3d metals, HSE06 missed the measured gap, mostly an edge of absorption, by 0.7 eV on average, and was usually too wide.", "The remaining notes are on the crystal's structure and ground state.", "In our tests on oxides, the gap in r²SCAN with a U missed measured ones by 0.5 eV on average, and was about as often too wide as too narrow.", "r²SCAN+U can choose the wrong magnetic order, or give one to a crystal that really has none."], "caution": "Some of these results are doubtful; see the notes after them.", "values": {"refractive_index_at_long_wavelengths": 1.84, "electronic_permittivity": 3.4, "refractive_index_at_589_nm": 1.92, "refractive_index_at_589_nm_by_polarisation": {"along a": 1.88, "along b": 2.02, "along c": 1.87}, "birefringence_at_long_wavelengths": 0.096, "birefringence_at_589_nm": 0.158, "abbe_number": null, "onset_of_direct_absorption_at_1_per_μm_eV": 2.32, "onset_above_band_gap_eV": 0.02, "onset_of_direct_absorption_at_10_per_μm_eV": 3.29, "direct_absorption_at_589_nm_per_μm": 0, "efficiency_of_an_ideal_solar_cell_0.5_μm_thick_by_direct_absorption_percent": 7.1}, "structure": {"cell": {"a": 6.238, "b": 9.119, "c": 6.564}, "sites": [["Cs", "2a", 0, 0, 0], ["Cs", "4d", 0, 0.242, 0.4826], ["Fe", "2b", 0, 0.5, 0.026], ["O", "4c", 0.2795, 0, 0.6772], ["O", "4d", 0, 0.3299, 0.9056]], "relaxed_in": "r²SCAN+U (U = 2.5 eV on Fe)", "starting_structure": "a calculated one from the Open Quantum Materials Database"}, "ground_state": {"method": "r²SCAN+U", "program": "dft", "energy_above_hull_meV_per_atom": 37, "magnetic_order": "antiferromagnetic"}, "notes_on_the_results": {"notes": ["Every transition is moved up by 1.33 eV, which makes the least direct gap 2.31 eV, as in HSE06. That is also its band gap, to within 0.02 eV.", "The transition across r²SCAN+U's least direct gap is forbidden or nearly so: its Kane energy 2|p|²/m is under 0.01 eV. No transition at that point up to 3.0 eV higher has a mean Kane energy of 1 eV.", "Some polarisation reaches 1 per μm at 2.31 eV, and each has done so by 3.33 eV. But they don't all reach it at once until 3.67 eV. By axis, it is first reached at 2.33 eV along a, 2.31 eV along b and 2.31 eV along c.", "Up to 9 eV, the mean ε₂, smoothed by 0.1 eV, has 11 peaks, of which the lowest in energy and the most prominent are 0.41 at 2.7 eV, 3.1 at 5.1 eV, 2.9 at 5.6 eV and 5.2 at 8.1 eV.", "The mean index rises by 0.0856 from 656 to 486 nm, for an Abbe number of 10.8, which doesn't count, since the crystal absorbs at or near those wavelengths.", "Sunlight (AM1.5G) offers 9.0 mA/cm² above the band gap of 2.30 eV, of which a film 500 nm thick on a mirror, with no reflection at its front, absorbs 3.9. With only the radiative loss of a perfect absorber with that gap, a film's efficiency would be 7.1%. That is as uncertain as the absorption near the edge.", "The shift exceeds the gap that it corrects, so the strength of the absorption near the edge is uncertain. Where that absorption is strong, the index is uncertain too, even at long wavelengths. In a magnet one shift for all transitions is crude, and those within an ion's own shell, which colour many such crystals, are missing.", "The order of its spins splits polarisations that the given structure makes alike, so the spread of the onsets is unsure, and the birefringence may owe something to that order.", "The remaining notes are on the crystal's structure and ground state.", "The crystal lies 37 meV per atom above another structure of this formula, one built by analogy with a form of Cs₃NbO₄, in space group P2_1/c."]}, "run_times": {"this_property": ["HSE06 single point with band energies (16 atoms, 24 k-points, bands at 5 k-points, spin-polarised): 89 s on 16 vCPUs (Intel Xeon).", "r²SCAN+U single point with independent-particle optics (16 atoms, 108 k-points, 147 bands, k·p interpolation between the k-points, spin-polarised): 48 s on 16 vCPUs (AMD EPYC).", "r²SCAN+U single point with independent-particle optics (16 atoms, 108 k-points, 1 k-point for the optics, 34 empty bands, spin-polarised): 68 s on 16 vCPUs (Intel Xeon).", "Together these used 55 vCPU-minutes."]}}